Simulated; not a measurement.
{"formula": "Au4Sb", "space_group": "I4/m", "property": "plasma frequency and Fermi velocity", "method": {"name": "r²SCAN", "program": "The DFT code and BoltzTraP2 26.3.1", "known_error": "In our tests on 28 metals, its plasma frequencies missed the measured ones by 13% in the median and were mostly too high, most of all in the magnets Fe and FeSn, at 1.7 and 2.6 times the measured."}, "notes": ["BoltzTraP2 interpolated the bands from 2129 irreducible k-points. The sums over the Fermi surface are at 300 K, without spin–orbit coupling. The plasma frequency is Drude's, unscreened. All electrons are taken to have one mean free path λ, which isn't calculated. Correlations that make electrons heavier are left out."], "values": {"plasma_frequency_eV": 5.59, "rms_fermi_velocity_1e5_m_per_s": 9.56, "resistivity_times_mean_free_path_1e-16_ohm_m2": 15.7, "lowest_plasma_frequency_eV": 5.57, "highest_plasma_frequency_eV": 5.62, "resistivity_times_mean_free_path_along_best_axis_1e-16_ohm_m2": 15.1, "resistivity_times_mean_free_path_along_worst_axis_1e-16_ohm_m2": 16.1}, "structure": {"cell": {"a": 6.841, "c": 4.067}, "sites": [["Au", "8h", 0.1922, 0.3945, 0], ["Sb", "2a", 0, 0, 0]], "relaxed_in": "r²SCAN", "starting_structure": "a calculated one from the Alexandria database"}, "ground_state": {"method": "r²SCAN", "program": "dft", "energy_above_hull_meV_per_atom": 107, "magnetic_order": "none"}, "notes_on_the_results": {"notes": ["The plasma frequency is 5.57 eV in the ab plane and 5.62 along c, with a root mean square of 5.59. On their own k-mesh, these sums have 0.25 states per eV and atom at the Fermi level.", "The resistivity times λ is 16.1 × 10⁻¹⁶ Ω m² in the ab plane and 15.1 along c, with a harmonic mean of 15.7."]}, "run_times": {"this_property": ["r²SCAN single point with band energies, 5 runs (5 atoms, 500 k-points): from 10 s (bands at 112 k-points) to 26 s (bands at 320 k-points) on 4 vCPUs (AMD EPYC), summing to 1.7 min.", "r²SCAN single point with band energies, 3 runs (5 atoms, 500 k-points): from 8 s (bands at 791 k-points) to 11 s (bands at 1,064 k-points) on 16 vCPUs (AMD EPYC), summing to 29 s.", "BoltzTraP2, band interpolation and Boltzmann transport, 4 runs (5 atoms, 4 bands): from 9 s (112 irreducible k-points) to 26 s (2,129 irreducible k-points) on 4 vCPUs (Intel Xeon), summing to 55 s.", "Together these used 18 vCPU-minutes."]}}